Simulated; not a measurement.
{"formula": "RbNaBiF6", "space_group": "P-31c", "property": "band gap", "method": {"name": "HSE06, without phonons or spin–orbit coupling, but for the values that name the coupling", "program": "dft", "known_error": "We have no test on such magnets, and in our tests on 44 magnetic insulators of 3d metals HSE06 missed the measured gap by 0.7 eV on average."}, "notes": ["Whether the gap is direct is judged in the zone of the magnetic cell, which is twice as large as the crystal's primitive cell and folds its bands.", "That is with the moments along c, and is only an estimate, since a magnet's band edges may be other states in the two methods.", "The remaining notes are on the crystal's structure and ground state.", "r²SCAN can choose the wrong magnetic order, or give one to a crystal that really has none."], "caution": "The crystal's structure or ground state is in some doubt; see the notes after the results.", "values": {"band_gap_eV": 1.53, "gap_type": "indirect", "least_direct_gap_eV": 1.58, "band_gap_with_spin_orbit_eV": 1.53, "sizes_of_the_largest_moments_within_atomic_spheres_μB": {"Bi": 0.15, "F": 0.12}}, "structure": {"cell": {"a": 5.962, "c": 11.751}, "sites": [["Rb", "2b", 0, 0, 0], ["Na", "2c", "1/3", "2/3", 0.25], ["Bi", "2d", "2/3", "1/3", 0.25], ["F", "12i", 0.0208, 0.384, 0.6493]], "relaxed_in": "r²SCAN", "starting_structure": "a calculated one from the Alexandria database"}, "ground_state": {"method": "r²SCAN", "program": "dft", "energy_above_hull_meV_per_atom": 72, "band_gap_eV": 0.62, "band_gap_with_spin_orbit_eV": 0.62, "magnetic_order": "antiferromagnetic"}, "notes_on_the_results": {"notes": ["Spin–orbit coupling doesn't change the gap in r²SCAN on this structure, and so is taken not to change HSE06's.", "The coupling changes the ground state's gap by at most a third, and on average narrows its direct gaps by under a third of the least one, so the bands are taken not to be inverted by it.", "The remaining notes are on the crystal's structure and ground state.", "Each spin is spread over several atoms or lies between them. The spin density's absolute value adds up to 1.11 μB per formula unit, and the moments within atomic spheres, without their signs, to 0.87. The state that counts as parallel spins has a net moment of 1.00 μB per formula unit.", "The ground state's band edges weren't searched for again with spin–orbit coupling, so its gap with that may be too wide.", "By the formula's charges, its Bi has a partly filled s shell, so in the real crystal those ions may split into two valences, and have no moments. In our tests the lowest forms of BaBiO₃, SrBiO₃ and BiO₂ had two Bi sites and no moments."]}, "run_times": {"this_property": ["HSE06 single point with band energies (36 atoms, 12 k-points, bands at 6 k-points, spin-polarised): 2.3 min on 32 vCPUs (Intel Xeon)."]}}